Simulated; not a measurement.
{"material": "amorphous Zr₀.₈Be₀.₂O₁.₈ on GaN", "family": "amorphous insulators on GaN and silicon carbide", "design": {"channel": "GaN", "host": "Zr", "guest": "Be", "share": 0.2, "nitrogen": 0}, "what": "one periodic stack of amorphous Zr₀.₈Be₀.₂O₁.₈ and GaN(0001), with two interfaces", "formula": "Be8Ga120Zr32H18N120O81", "method": "Quenched from the melt with the learned potential PET-MAD, and partly relaxed in r²SCAN with the channel's inner planes held. The barriers use this stack's line-up, HSE06 edges for the channel, and dielectric-dependent PBE0 edges for the vibrating glass. The channel is two mirrored halves, whose backs are capped with hydrogen and face each other across a gap.", "check_against_measurements": {"summary": "Barriers for holes were compared with 18 photoemission values from three groups, mostly of simple oxides on GaN. A change of insulator within one group's values was 0.63 eV off, against 1.03 eV for predicting no change, but among the metal oxides alone it was hardly better than predicting no change. Barriers for electrons failed the same check (1.6 eV off, no better than no change), and oxynitrides, the interface's own dipole and the other properties are unchecked.", "properties": {"barrier for holes": {"bar": "missed, with an error in a change of 0.63 eV, where 0.5 was allowed and predicting no change gives 1.03", "least_change_taken_as_resolved": "0.65 eV"}}, "failed": {"barrier for electrons": "an error in a change of 1.63 eV, against a bar of 0.50 and 1.60 for predicting no change"}}, "known_limit": "Against 12 measured cases on GaN and SiC, ten of this method's conduction edges were within about 0.8 eV, as often high as low. MgO's was about 3 eV too low, and that of an oxide of Al and Ti 1.5 eV too high. So a change in the barrier for electrons between insulators was no better than predicting none.", "caveats": ["By our own rule, a cell is partly crystallised if its cations' strongest Bragg peak is over half a perfect crystal's. Glassy ones have 0.15 to 0.4 of it, and some lie between.", "The hybrid's gaps of these glasses can miss those of real films by about 2 eV either way. Silica's is 9.9 eV against a measured 8.9 (Afanas'ev and Stesmans, 2000), and MgO's barriers on GaN are 2.3 eV for holes and 0.1 for electrons, against a measured 1.2 and 2.8 (Supardan and colleagues, 2019)."], "against_photoemission": "This very pair wasn't compared. In the check's ZrO₂ on GaN, the insulator's conduction edge over the channel's valence edge is 0.32 eV below one group's measured value, and the barrier for holes is 0.75 eV above one group's measured value. This design may miss by another amount.", "quench_ps": 13.8, "partly_crystallised": false, "strongest_bragg_peak_of_the_cations": 0.167, "barriers_ev": {"electrons": 1.216, "holes": 1.268}, "r2scan_gap_at_one_k_point_ev": 2.311, "largest_force_left_ev_angstrom": 0.076, "structure_from_learned_potential": {"lattice_angstrom": [[9.567, 5.524, 0.0], [-9.567, 5.524, 0.0], [0.0, 0.0, 44.9]], "sites_fractional": [["Ga", 0.9999, 0.5003, 0.6263], ["Ga", 0.1704, 0.8317, 0.6267], ["Ga", 0.9957, 0.9971, 0.6252], ["Ga", 0.1672, 0.3306, 0.6238], ["Ga", 0.3259, 0.6598, 0.6225], ["Ga", 0.3251, 0.1596, 0.6248], ["Ga", 0.494, 0.4898, 0.6247], ["Ga", 0.6608, 0.8261, 0.6227], ["Ga", 0.5002, 0.0005, 0.6235], ["Ga", 0.6689, 0.3288, 0.6263], ["Ga", 0.83, 0.6638, 0.6273], ["Ga", 0.8373, 0.167, 0.6223], ["N", 0.1626, 0.6654, 0.61], ["N", 0.332, 0.9975, 0.6104], ["N", 0.1618, 0.1607, 0.6096], ["N", 0.332, 0.4956, 0.6092], ["N", 0.495, 0.8305, 0.6105], ["N", 0.4987, 0.3247, 0.612], ["N", 0.6631, 0.6583, 0.6106], ["N", 0.8284, 0.9942, 0.6096], ["N", 0.6685, 0.1652, 0.61], ["N", 0.8319, 0.4989, 0.6117], ["N", 0.0002, 0.8304, 0.6131], ["N", 0.0031, 0.3372, 0.6102], ["Ga", 0.1654, 0.6666, 0.567], ["Ga", 0.3326, 0.9994, 0.5671], ["Ga", 0.166, 0.1657, 0.5667], ["Ga", 0.3333, 0.4991, 0.5664], ["Ga", 0.4994, 0.8332, 0.5668], ["Ga", 0.5002, 0.3319, 0.5677], ["Ga", 0.6666, 0.6649, 0.5672], ["Ga", 0.8331, 0.9993, 0.5666], ["Ga", 0.667, 0.1671, 0.5668], ["Ga", 0.8333, 0.5001, 0.568], ["Ga", 0.0002, 0.8327, 0.5683], ["Ga", 0.0011, 0.3351, 0.567], ["N", 0.0, 0.5, 0.5528], ["N", 0.1667, 0.8333, 0.5528], ["N", 0.0, 0.0, 0.5528], ["N", 0.1667, 0.3333, 0.5528], ["N", 0.3333, 0.6667, 0.5528], ["N", 0.3333, 0.1667, 0.5528], ["N", 0.5, 0.5, 0.5528], ["N", 0.6667, 0.8333, 0.5528], ["N", 0.5, 0.0, 0.5528], ["N", 0.6667, 0.3333, 0.5528], ["N", 0.8333, 0.6667, 0.5528], ["N", 0.8333, 0.1667, 0.5528], ["Ga", 0.0, 0.5, 0.5092], ["Ga", 0.1667, 0.8333, 0.5092], ["Ga", 0.0, 0.0, 0.5092], ["Ga", 0.1667, 0.3333, 0.5092], ["Ga", 0.3333, 0.6667, 0.5092], ["Ga", 0.3333, 0.1667, 0.5092], ["Ga", 0.5, 0.5, 0.5092], ["Ga", 0.6667, 0.8333, 0.5092], ["Ga", 0.5, 0.0, 0.5092], ["Ga", 0.6667, 0.3333, 0.5092], ["Ga", 0.8333, 0.6667, 0.5092], ["Ga", 0.8333, 0.1667, 0.5092], ["N", 0.1667, 0.6667, 0.4949], ["N", 0.3333, 1.0, 0.4949], ["N", 0.1667, 0.1667, 0.4949], ["N", 0.3333, 0.5, 0.4949], ["N", 0.5, 0.8333, 0.4949], ["N", 0.5, 0.3333, 0.4949], ["N", 0.6667, 0.6667, 0.4949], ["N", 0.8333, 1.0, 0.4949], ["N", 0.6667, 0.1667, 0.4949], ["N", 0.8333, 0.5, 0.4949], ["N", 0.0, 0.8333, 0.4949], ["N", 1.0, 0.3333, 0.4949], ["Ga", 0.1667, 0.6667, 0.4514], ["Ga", 0.3333, 1.0, 0.4514], ["Ga", 0.1667, 0.1667, 0.4514], ["Ga", 0.3333, 0.5, 0.4514], ["Ga", 0.5, 0.8333, 0.4514], ["Ga", 0.5, 0.3333, 0.4514], ["Ga", 0.6667, 0.6667, 0.4514], ["Ga", 0.8333, 1.0, 0.4514], ["Ga", 0.6667, 0.1667, 0.4514], ["Ga", 0.8333, 0.5, 0.4514], ["Ga", 0.0, 0.8333, 0.4514], ["Ga", 1.0, 0.3333, 0.4514], ["N", 0.0, 0.5, 0.4371], ["N", 0.1667, 0.8333, 0.4371], ["N", 0.0, 0.0, 0.4371], ["N", 0.1667, 0.3333, 0.4371], ["N", 0.3333, 0.6667, 0.4371], ["N", 0.3333, 0.1667, 0.4371], ["N", 0.5, 0.5, 0.4371], ["N", 0.6667, 0.8333, 0.4371], ["N", 0.5, 0.0, 0.4371], ["N", 0.6667, 0.3333, 0.4371], ["N", 0.8333, 0.6667, 0.4371], ["N", 0.8333, 0.1667, 0.4371], ["Ga", 0.0, 0.5, 0.3935], ["Ga", 0.1667, 0.8333, 0.3935], ["Ga", 0.0, 0.0, 0.3935], ["Ga", 0.1667, 0.3333, 0.3935], ["Ga", 0.3333, 0.6667, 0.3935], ["Ga", 0.3333, 0.1667, 0.3935], ["Ga", 0.5, 0.5, 0.3935], ["Ga", 0.6667, 0.8333, 0.3935], ["Ga", 0.5, 0.0, 0.3935], ["Ga", 0.6667, 0.3333, 0.3935], ["Ga", 0.8333, 0.6667, 0.3935], ["Ga", 0.8333, 0.1667, 0.3935], ["N", 0.1667, 0.6667, 0.3793], ["N", 0.3333, 1.0, 0.3793], ["N", 0.1667, 0.1667, 0.3793], ["N", 0.3333, 0.5, 0.3793], ["N", 0.5, 0.8333, 0.3793], ["N", 0.5, 0.3333, 0.3793], ["N", 0.6667, 0.6667, 0.3793], ["N", 0.8333, 1.0, 0.3793], ["N", 0.6667, 0.1667, 0.3793], ["N", 0.8333, 0.5, 0.3793], ["N", 0.0, 0.8333, 0.3793], ["N", 1.0, 0.3333, 0.3793], ["H", 0.3333, 1.0, 0.3565], ["H", 0.1667, 0.1667, 0.3565], ["H", 0.3333, 0.5, 0.3565], ["H", 0.5, 0.8333, 0.3565], ["H", 0.6667, 0.6667, 0.3565], ["H", 0.6667, 0.1667, 0.3565], ["H", 0.8333, 0.5, 0.3565], ["H", 0.0, 0.8333, 0.3565], ["H", 1.0, 0.3333, 0.3565], ["Ga", 0.0069, 0.5035, 0.9997], ["Ga", 0.1695, 0.832, 0.0017], ["Ga", 0.9997, 0.9968, 0.9983], ["Ga", 0.1703, 0.3342, 0.9996], ["Ga", 0.3408, 0.6713, 0.9998], ["Ga", 0.3295, 0.1636, 0.0], ["Ga", 0.5, 0.5018, 0.0001], ["Ga", 0.6706, 0.8314, 0.0004], ["Ga", 0.5016, 0.0071, 0.0002], ["Ga", 0.6709, 0.3396, 0.9972], ["Ga", 0.8316, 0.668, 0.9996], ["Ga", 0.8303, 0.1613, 0.0022], ["N", 0.1712, 0.6665, 0.0147], ["N", 0.3344, 0.0007, 0.0148], ["N", 0.1646, 0.164, 0.0138], ["N", 0.3337, 0.502, 0.0143], ["N", 0.5067, 0.8408, 0.0137], ["N", 0.5002, 0.3315, 0.0127], ["N", 0.6658, 0.6658, 0.0156], ["N", 0.8363, 0.9971, 0.0148], ["N", 0.6676, 0.1732, 0.014], ["N", 0.8372, 0.502, 0.0124], ["N", 0.0014, 0.8319, 0.0142], ["N", 0.9999, 0.3335, 0.0139], ["Ga", 0.1673, 0.6663, 0.058], ["Ga", 0.3337, 0.0003, 0.0581], ["Ga", 0.1659, 0.1659, 0.0574], ["Ga", 0.3334, 0.5003, 0.0576], ["Ga", 0.5013, 0.8345, 0.0575], ["Ga", 0.5004, 0.3331, 0.057], ["Ga", 0.6666, 0.6666, 0.0582], ["Ga", 0.8341, 0.9991, 0.058], ["Ga", 0.6666, 0.1681, 0.0576], ["Ga", 0.8337, 0.5001, 0.0569], ["Ga", 0.9998, 0.8333, 0.0575], ["Ga", 0.0005, 0.3338, 0.0575], ["N", 0.0, 0.5, 0.0721], ["N", 0.1667, 0.8333, 0.0721], ["N", 0.0, 0.0, 0.0721], ["N", 0.1667, 0.3333, 0.0721], ["N", 0.3333, 0.6667, 0.0721], ["N", 0.3333, 0.1667, 0.0721], ["N", 0.5, 0.5, 0.0721], ["N", 0.6667, 0.8333, 0.0721], ["N", 0.5, 0.0, 0.0721], ["N", 0.6667, 0.3333, 0.0721], ["N", 0.8333, 0.6667, 0.0721], ["N", 0.8333, 0.1667, 0.0721], ["Ga", 0.0, 0.5, 0.1157], ["Ga", 0.1667, 0.8333, 0.1157], ["Ga", 0.0, 0.0, 0.1157], ["Ga", 0.1667, 0.3333, 0.1157], ["Ga", 0.3333, 0.6667, 0.1157], ["Ga", 0.3333, 0.1667, 0.1157], ["Ga", 0.5, 0.5, 0.1157], ["Ga", 0.6667, 0.8333, 0.1157], ["Ga", 0.5, 0.0, 0.1157], ["Ga", 0.6667, 0.3333, 0.1157], ["Ga", 0.8333, 0.6667, 0.1157], ["Ga", 0.8333, 0.1667, 0.1157], ["N", 0.1667, 0.6667, 0.1299], ["N", 0.3333, 1.0, 0.1299], ["N", 0.1667, 0.1667, 0.1299], ["N", 0.3333, 0.5, 0.1299], ["N", 0.5, 0.8333, 0.1299], ["N", 0.5, 0.3333, 0.1299], ["N", 0.6667, 0.6667, 0.1299], ["N", 0.8333, 1.0, 0.1299], ["N", 0.6667, 0.1667, 0.1299], ["N", 0.8333, 0.5, 0.1299], ["N", 0.0, 0.8333, 0.1299], ["N", 1.0, 0.3333, 0.1299], ["Ga", 0.1667, 0.6667, 0.1735], ["Ga", 0.3333, 1.0, 0.1735], ["Ga", 0.1667, 0.1667, 0.1735], ["Ga", 0.3333, 0.5, 0.1735], ["Ga", 0.5, 0.8333, 0.1735], ["Ga", 0.5, 0.3333, 0.1735], ["Ga", 0.6667, 0.6667, 0.1735], ["Ga", 0.8333, 1.0, 0.1735], ["Ga", 0.6667, 0.1667, 0.1735], ["Ga", 0.8333, 0.5, 0.1735], ["Ga", 0.0, 0.8333, 0.1735], ["Ga", 1.0, 0.3333, 0.1735], ["N", 0.0, 0.5, 0.1878], ["N", 0.1667, 0.8333, 0.1878], ["N", 0.0, 0.0, 0.1878], ["N", 0.1667, 0.3333, 0.1878], ["N", 0.3333, 0.6667, 0.1878], ["N", 0.3333, 0.1667, 0.1878], ["N", 0.5, 0.5, 0.1878], ["N", 0.6667, 0.8333, 0.1878], ["N", 0.5, 0.0, 0.1878], ["N", 0.6667, 0.3333, 0.1878], ["N", 0.8333, 0.6667, 0.1878], ["N", 0.8333, 0.1667, 0.1878], ["Ga", 0.0, 0.5, 0.2314], ["Ga", 0.1667, 0.8333, 0.2314], ["Ga", 0.0, 0.0, 0.2314], ["Ga", 0.1667, 0.3333, 0.2314], ["Ga", 0.3333, 0.6667, 0.2314], ["Ga", 0.3333, 0.1667, 0.2314], ["Ga", 0.5, 0.5, 0.2314], ["Ga", 0.6667, 0.8333, 0.2314], ["Ga", 0.5, 0.0, 0.2314], ["Ga", 0.6667, 0.3333, 0.2314], ["Ga", 0.8333, 0.6667, 0.2314], ["Ga", 0.8333, 0.1667, 0.2314], ["N", 0.1667, 0.6667, 0.2456], ["N", 0.3333, 1.0, 0.2456], ["N", 0.1667, 0.1667, 0.2456], ["N", 0.3333, 0.5, 0.2456], ["N", 0.5, 0.8333, 0.2456], ["N", 0.5, 0.3333, 0.2456], ["N", 0.6667, 0.6667, 0.2456], ["N", 0.8333, 1.0, 0.2456], ["N", 0.6667, 0.1667, 0.2456], ["N", 0.8333, 0.5, 0.2456], ["N", 0.0, 0.8333, 0.2456], ["N", 1.0, 0.3333, 0.2456], ["H", 0.3333, 1.0, 0.2683], ["H", 0.1667, 0.1667, 0.2683], ["H", 0.3333, 0.5, 0.2683], ["H", 0.5, 0.8333, 0.2683], ["H", 0.6667, 0.6667, 0.2683], ["H", 0.6667, 0.1667, 0.2683], ["H", 0.8333, 0.5, 0.2683], ["H", 0.0, 0.8333, 0.2683], ["H", 1.0, 0.3333, 0.2683], ["Zr", 0.15, 0.9571, 0.933], ["Zr", 0.2718, 0.1695, 0.7813], ["O", 0.6338, 0.6972, 0.7162], ["O", 0.3655, 0.3603, 0.8109], ["Be", 0.8298, 0.8273, 0.9459], ["Zr", 0.4644, 0.628, 0.6861], ["O", 0.8209, 0.1444, 0.9616], ["O", 0.1928, 0.1317, 0.7381], ["O", 0.8338, 0.3249, 0.9155], ["Zr", 0.0627, 0.8092, 0.7491], ["O", 0.3755, 0.8599, 0.8465], ["Zr", 0.6354, 0.5713, 0.9282], ["O", 0.4947, 0.3643, 0.9086], ["O", 0.7543, 0.3831, 0.8049], ["O", 0.0936, 0.7587, 0.9094], ["O", 0.7153, 0.1106, 0.7892], ["O", 0.9957, 0.6434, 0.7183], ["O", 0.7884, 0.534, 0.9057], ["Zr", 0.1034, 0.361, 0.8695], ["O", 0.9841, 0.227, 0.9013], ["Be", 0.7714, 0.2681, 0.789], ["O", 0.8931, 0.8245, 0.8477], ["O", 0.9864, 0.9556, 0.9569], ["O", 0.4813, 0.2583, 0.8513], ["O", 0.3692, 0.4577, 0.7188], ["O", 0.8331, 0.3136, 0.7174], ["O", 0.691, 0.6319, 0.7869], ["O", 0.2476, 0.8625, 0.7255], ["O", 0.9579, 0.0014, 0.6656], ["Zr", 0.402, 0.6914, 0.8745], ["O", 0.3844, 0.7312, 0.7129], ["O", 0.7925, 0.7676, 0.9114], ["O", 0.8182, 0.6609, 0.6692], ["O", 0.9185, 0.0951, 0.7602], ["Be", 0.995, 0.165, 0.6751], ["O", 0.4393, 0.1639, 0.7966], ["O", 0.8042, 0.6786, 0.9599], ["O", 0.9484, 0.8958, 0.7295], ["O", 0.0162, 0.6648, 0.8444], ["Zr", 0.569, 0.9076, 0.937], ["O", 0.6214, 0.0863, 0.8466], ["O", 0.5048, 0.6042, 0.8941], ["Zr", 0.5676, 0.5726, 0.7517], ["O", 0.8644, 0.1807, 0.663], ["O", 0.3635, 0.7139, 0.9594], ["Zr", 0.4863, 0.1973, 0.9323], ["O", 0.6072, 0.5313, 0.8422], ["O", 0.322, 0.0546, 0.9041], ["O", 0.3989, 0.5933, 0.7668], ["O", 0.2841, 0.1243, 0.6658], ["Zr", 0.4512, 0.872, 0.7458], ["Zr", 0.4235, 0.059, 0.8651], ["Be", 0.5362, 0.3329, 0.7314], ["O", 0.1928, 0.5462, 0.8959], ["O", 0.1529, 0.3215, 0.9595], ["Be", 0.0218, 0.0688, 0.7361], ["O", 0.0378, 0.5087, 0.9572], ["O", 0.5789, 0.1533, 0.8982], ["O", 0.1796, 0.3543, 0.767], ["O", 0.2186, 0.9796, 0.8435], ["Zr", 0.1969, 0.8174, 0.8149], ["O", 0.2154, 0.2489, 0.8699], ["O", 0.0981, 0.1103, 0.8087], ["Zr", 0.9805, 0.2989, 0.9421], ["O", 0.9315, 0.1185, 0.8503], ["O", 0.93, 0.3381, 0.7811], ["Zr", 0.9226, 0.7248, 0.8862], ["O", 0.4456, 0.4575, 0.6649], ["O", 0.3008, 0.6266, 0.663], ["O", 0.748, 0.9969, 0.7058], ["O", 0.3166, 0.5044, 0.8515], ["O", 0.3889, 0.8763, 0.7887], ["O", 0.3096, 0.1289, 0.9585], ["Zr", 0.5638, 0.9361, 0.8156], ["Zr", 0.7718, 0.1752, 0.8832], ["O", 0.685, 0.8366, 0.9584], ["Zr", 0.1752, 0.6639, 0.6954], ["Be", 0.7562, 0.9906, 0.7719], ["Zr", 0.8213, 0.5051, 0.6934], ["O", 0.5463, 0.76, 0.837], ["O", 0.0424, 0.9498, 0.895], ["Zr", 0.4325, 0.404, 0.8691], ["O", 0.0393, 0.1874, 0.7104], ["O", 0.4857, 0.3614, 0.7621], ["Zr", 0.5602, 0.3615, 0.8098], ["O", 0.0075, 0.5339, 0.6674], ["O", 0.1804, 0.8257, 0.9604], ["Zr", 0.2689, 0.2638, 0.697], ["O", 0.9161, 0.3628, 0.856], ["O", 0.5025, 0.512, 0.9603], ["O", 0.6682, 0.3605, 0.9539], ["O", 0.1935, 0.6167, 0.8119], ["Zr", 0.2801, 0.4871, 0.804], ["O", 0.1839, 0.9486, 0.7812], ["O", 0.7052, 0.3287, 0.6671], ["Zr", 0.8044, 0.8617, 0.6945], ["Zr", 0.7156, 0.7385, 0.8251], ["Zr", 0.9483, 0.1627, 0.806], ["Zr", 0.9938, 0.3122, 0.7395], ["Zr", 0.9766, 0.4984, 0.8201], ["O", 0.396, 0.81, 0.908], ["Zr", 0.7051, 0.1446, 0.6914], ["O", 0.7708, 0.9344, 0.8059], ["O", 0.6129, 0.8724, 0.7621], ["O", 0.1514, 0.4977, 0.7254], ["Zr", 0.1982, 0.6747, 0.9329], ["O", 0.1493, 0.2848, 0.6635], ["O", 0.4326, 0.223, 0.71], ["Be", 0.7802, 0.4176, 0.9261], ["O", 0.6333, 0.7847, 0.6631], ["O", 0.0302, 0.6844, 0.7839], ["O", 0.6904, 0.9861, 0.9026], ["O", 0.2182, 0.8388, 0.6674], ["Be", 0.2751, 0.4832, 0.7433], ["O", 0.5164, 0.0381, 0.958], ["O", 0.0889, 0.3582, 0.8227], ["O", 0.5164, 0.0372, 0.6647], ["Zr", 0.3628, 0.0233, 0.6927], ["O", 0.5295, 0.0497, 0.722], ["O", 0.6697, 0.4717, 0.7236], ["Zr", 0.0751, 0.0459, 0.856]]}, "structure_after_r2scan": {"lattice_angstrom": [[9.567, 5.524, 0.0], [-9.567, 5.524, 0.0], [0.0, 0.0, 44.9]], "sites_fractional": [["Ga", 0.0011, 0.5022, 0.6266], ["Ga", 0.172, 0.8336, 0.6268], ["Ga", 0.9971, 0.9989, 0.6255], ["Ga", 0.1682, 0.3321, 0.6239], ["Ga", 0.327, 0.6609, 0.6226], ["Ga", 0.326, 0.161, 0.6249], ["Ga", 0.4951, 0.4915, 0.6249], ["Ga", 0.6623, 0.828, 0.6229], ["Ga", 0.5016, 0.0024, 0.6238], ["Ga", 0.6703, 0.3308, 0.6266], ["Ga", 0.8311, 0.6655, 0.6273], ["Ga", 0.8385, 0.1684, 0.6226], ["N", 0.164, 0.667, 0.6102], ["N", 0.3336, 0.9993, 0.6105], ["N", 0.1628, 0.1622, 0.6097], ["N", 0.333, 0.497, 0.6093], ["N", 0.4962, 0.832, 0.6107], ["N", 0.4996, 0.3262, 0.6121], ["N", 0.6641, 0.66, 0.6107], ["N", 0.8297, 0.9958, 0.6098], ["N", 0.67, 0.167, 0.6102], ["N", 0.8332, 0.5005, 0.6118], ["N", 0.0015, 0.8322, 0.6132], ["N", 0.0039, 0.3387, 0.6104], ["Ga", 0.1655, 0.6667, 0.5671], ["Ga", 0.3328, 0.9997, 0.5672], ["Ga", 0.1661, 0.1659, 0.5668], ["Ga", 0.3333, 0.4993, 0.5665], ["Ga", 0.4995, 0.8335, 0.5669], ["Ga", 0.5003, 0.3322, 0.5678], ["Ga", 0.6667, 0.6651, 0.5673], ["Ga", 0.8332, 0.9995, 0.5667], ["Ga", 0.6672, 0.1673, 0.5669], ["Ga", 0.8335, 0.5004, 0.568], ["Ga", 0.0003, 0.833, 0.5683], ["Ga", 0.0013, 0.3353, 0.5671], ["N", 0.0, 0.5, 0.5528], ["N", 0.1667, 0.8333, 0.5528], ["N", 0.0, 0.0, 0.5528], ["N", 0.1667, 0.3333, 0.5528], ["N", 0.3333, 0.6667, 0.5528], ["N", 0.3333, 0.1667, 0.5528], ["N", 0.5, 0.5, 0.5528], ["N", 0.6667, 0.8333, 0.5528], ["N", 0.5, 0.0, 0.5528], ["N", 0.6667, 0.3333, 0.5528], ["N", 0.8333, 0.6667, 0.5528], ["N", 0.8333, 0.1667, 0.5528], ["Ga", 0.0, 0.5, 0.5092], ["Ga", 0.1667, 0.8333, 0.5092], ["Ga", 0.0, 0.0, 0.5092], ["Ga", 0.1667, 0.3333, 0.5092], ["Ga", 0.3333, 0.6667, 0.5092], ["Ga", 0.3333, 0.1667, 0.5092], ["Ga", 0.5, 0.5, 0.5092], ["Ga", 0.6667, 0.8333, 0.5092], ["Ga", 0.5, 0.0, 0.5092], ["Ga", 0.6667, 0.3333, 0.5092], ["Ga", 0.8333, 0.6667, 0.5092], ["Ga", 0.8333, 0.1667, 0.5092], ["N", 0.1667, 0.6667, 0.4949], ["N", 0.3333, 1.0, 0.4949], ["N", 0.1667, 0.1667, 0.4949], ["N", 0.3333, 0.5, 0.4949], ["N", 0.5, 0.8333, 0.4949], ["N", 0.5, 0.3333, 0.4949], ["N", 0.6667, 0.6667, 0.4949], ["N", 0.8333, 1.0, 0.4949], ["N", 0.6667, 0.1667, 0.4949], ["N", 0.8333, 0.5, 0.4949], ["N", 0.0, 0.8333, 0.4949], ["N", 1.0, 0.3333, 0.4949], ["Ga", 0.1667, 0.6667, 0.4514], ["Ga", 0.3333, 1.0, 0.4514], ["Ga", 0.1667, 0.1667, 0.4514], ["Ga", 0.3333, 0.5, 0.4514], ["Ga", 0.5, 0.8333, 0.4514], ["Ga", 0.5, 0.3333, 0.4514], ["Ga", 0.6667, 0.6667, 0.4514], ["Ga", 0.8333, 1.0, 0.4514], ["Ga", 0.6667, 0.1667, 0.4514], ["Ga", 0.8333, 0.5, 0.4514], ["Ga", 0.0, 0.8333, 0.4514], ["Ga", 1.0, 0.3333, 0.4514], ["N", 0.0, 0.5, 0.4371], ["N", 0.1667, 0.8333, 0.4371], ["N", 0.0, 0.0, 0.4371], ["N", 0.1667, 0.3333, 0.4371], ["N", 0.3333, 0.6667, 0.4371], ["N", 0.3333, 0.1667, 0.4371], ["N", 0.5, 0.5, 0.4371], ["N", 0.6667, 0.8333, 0.4371], ["N", 0.5, 0.0, 0.4371], ["N", 0.6667, 0.3333, 0.4371], ["N", 0.8333, 0.6667, 0.4371], ["N", 0.8333, 0.1667, 0.4371], ["Ga", 0.0, 0.5, 0.3935], ["Ga", 0.1667, 0.8333, 0.3935], ["Ga", 0.0, 0.0, 0.3935], ["Ga", 0.1667, 0.3333, 0.3935], ["Ga", 0.3333, 0.6667, 0.3935], ["Ga", 0.3333, 0.1667, 0.3935], ["Ga", 0.5, 0.5, 0.3935], ["Ga", 0.6667, 0.8333, 0.3935], ["Ga", 0.5, 0.0, 0.3935], ["Ga", 0.6667, 0.3333, 0.3935], ["Ga", 0.8333, 0.6667, 0.3935], ["Ga", 0.8333, 0.1667, 0.3935], ["N", 0.1667, 0.6667, 0.3793], ["N", 0.3333, 1.0, 0.3793], ["N", 0.1667, 0.1667, 0.3793], ["N", 0.3333, 0.5, 0.3793], ["N", 0.5, 0.8333, 0.3793], ["N", 0.5, 0.3333, 0.3793], ["N", 0.6667, 0.6667, 0.3793], ["N", 0.8333, 1.0, 0.3793], ["N", 0.6667, 0.1667, 0.3793], ["N", 0.8333, 0.5, 0.3793], ["N", 0.0, 0.8333, 0.3793], ["N", 1.0, 0.3333, 0.3793], ["H", 0.3333, 1.0, 0.3565], ["H", 0.1667, 0.1667, 0.3565], ["H", 0.3333, 0.5, 0.3565], ["H", 0.5, 0.8333, 0.3565], ["H", 0.6667, 0.6667, 0.3565], ["H", 0.6667, 0.1667, 0.3565], ["H", 0.8333, 0.5, 0.3565], ["H", 0.0, 0.8333, 0.3565], ["H", 1.0, 0.3333, 0.3565], ["Ga", 0.0067, 0.506, 0.9994], ["Ga", 0.1697, 0.8341, 0.0017], ["Ga", 0.0003, 0.9984, 0.9986], ["Ga", 0.1686, 0.3341, 0.9999], ["Ga", 0.3373, 0.6693, 0.001], ["Ga", 0.3309, 0.166, 0.0002], ["Ga", 0.4997, 0.5034, 0.0002], ["Ga", 0.6683, 0.8327, 0.9998], ["Ga", 0.5005, 0.008, 0.0], ["Ga", 0.6715, 0.3414, 0.9976], ["Ga", 0.8309, 0.6706, 0.9998], ["Ga", 0.8284, 0.1619, 0.0017], ["N", 0.169, 0.6679, 0.0152], ["N", 0.3344, 0.0024, 0.015], ["N", 0.1652, 0.1652, 0.0139], ["N", 0.3325, 0.5005, 0.0148], ["N", 0.5051, 0.8413, 0.0136], ["N", 0.5012, 0.3337, 0.0129], ["N", 0.665, 0.6684, 0.0156], ["N", 0.8357, 0.9989, 0.0144], ["N", 0.6674, 0.1741, 0.0142], ["N", 0.8373, 0.5046, 0.0125], ["N", 0.0016, 0.8337, 0.0143], ["N", 0.9978, 0.3342, 0.0136], ["Ga", 0.1667, 0.6665, 0.0582], ["Ga", 0.3338, 0.0004, 0.0581], ["Ga", 0.166, 0.166, 0.0575], ["Ga", 0.3333, 0.4999, 0.0578], ["Ga", 0.5013, 0.8348, 0.0574], ["Ga", 0.5005, 0.3334, 0.057], ["Ga", 0.6664, 0.6671, 0.0581], ["Ga", 0.8339, 0.9993, 0.0577], ["Ga", 0.6665, 0.1682, 0.0576], ["Ga", 0.8338, 0.5005, 0.057], ["Ga", 0.9999, 0.8335, 0.0576], ["Ga", 0.9999, 0.3338, 0.0574], ["N", 0.0, 0.5, 0.0721], ["N", 0.1667, 0.8333, 0.0721], ["N", 0.0, 0.0, 0.0721], ["N", 0.1667, 0.3333, 0.0721], ["N", 0.3333, 0.6667, 0.0721], ["N", 0.3333, 0.1667, 0.0721], ["N", 0.5, 0.5, 0.0721], ["N", 0.6667, 0.8333, 0.0721], ["N", 0.5, 0.0, 0.0721], ["N", 0.6667, 0.3333, 0.0721], ["N", 0.8333, 0.6667, 0.0721], ["N", 0.8333, 0.1667, 0.0721], ["Ga", 0.0, 0.5, 0.1157], ["Ga", 0.1667, 0.8333, 0.1157], ["Ga", 0.0, 0.0, 0.1157], ["Ga", 0.1667, 0.3333, 0.1157], ["Ga", 0.3333, 0.6667, 0.1157], ["Ga", 0.3333, 0.1667, 0.1157], ["Ga", 0.5, 0.5, 0.1157], ["Ga", 0.6667, 0.8333, 0.1157], ["Ga", 0.5, 0.0, 0.1157], ["Ga", 0.6667, 0.3333, 0.1157], ["Ga", 0.8333, 0.6667, 0.1157], ["Ga", 0.8333, 0.1667, 0.1157], ["N", 0.1667, 0.6667, 0.1299], ["N", 0.3333, 1.0, 0.1299], ["N", 0.1667, 0.1667, 0.1299], ["N", 0.3333, 0.5, 0.1299], ["N", 0.5, 0.8333, 0.1299], ["N", 0.5, 0.3333, 0.1299], ["N", 0.6667, 0.6667, 0.1299], ["N", 0.8333, 1.0, 0.1299], ["N", 0.6667, 0.1667, 0.1299], ["N", 0.8333, 0.5, 0.1299], ["N", 0.0, 0.8333, 0.1299], ["N", 1.0, 0.3333, 0.1299], ["Ga", 0.1667, 0.6667, 0.1735], ["Ga", 0.3333, 1.0, 0.1735], ["Ga", 0.1667, 0.1667, 0.1735], ["Ga", 0.3333, 0.5, 0.1735], ["Ga", 0.5, 0.8333, 0.1735], ["Ga", 0.5, 0.3333, 0.1735], ["Ga", 0.6667, 0.6667, 0.1735], ["Ga", 0.8333, 1.0, 0.1735], ["Ga", 0.6667, 0.1667, 0.1735], ["Ga", 0.8333, 0.5, 0.1735], ["Ga", 0.0, 0.8333, 0.1735], ["Ga", 1.0, 0.3333, 0.1735], ["N", 0.0, 0.5, 0.1878], ["N", 0.1667, 0.8333, 0.1878], ["N", 0.0, 0.0, 0.1878], ["N", 0.1667, 0.3333, 0.1878], ["N", 0.3333, 0.6667, 0.1878], ["N", 0.3333, 0.1667, 0.1878], ["N", 0.5, 0.5, 0.1878], ["N", 0.6667, 0.8333, 0.1878], ["N", 0.5, 0.0, 0.1878], ["N", 0.6667, 0.3333, 0.1878], ["N", 0.8333, 0.6667, 0.1878], ["N", 0.8333, 0.1667, 0.1878], ["Ga", 0.0, 0.5, 0.2314], ["Ga", 0.1667, 0.8333, 0.2314], ["Ga", 0.0, 0.0, 0.2314], ["Ga", 0.1667, 0.3333, 0.2314], ["Ga", 0.3333, 0.6667, 0.2314], ["Ga", 0.3333, 0.1667, 0.2314], ["Ga", 0.5, 0.5, 0.2314], ["Ga", 0.6667, 0.8333, 0.2314], ["Ga", 0.5, 0.0, 0.2314], ["Ga", 0.6667, 0.3333, 0.2314], ["Ga", 0.8333, 0.6667, 0.2314], ["Ga", 0.8333, 0.1667, 0.2314], ["N", 0.1667, 0.6667, 0.2456], ["N", 0.3333, 1.0, 0.2456], ["N", 0.1667, 0.1667, 0.2456], ["N", 0.3333, 0.5, 0.2456], ["N", 0.5, 0.8333, 0.2456], ["N", 0.5, 0.3333, 0.2456], ["N", 0.6667, 0.6667, 0.2456], ["N", 0.8333, 1.0, 0.2456], ["N", 0.6667, 0.1667, 0.2456], ["N", 0.8333, 0.5, 0.2456], ["N", 0.0, 0.8333, 0.2456], ["N", 1.0, 0.3333, 0.2456], ["H", 0.3333, 1.0, 0.2683], ["H", 0.1667, 0.1667, 0.2683], ["H", 0.3333, 0.5, 0.2683], ["H", 0.5, 0.8333, 0.2683], ["H", 0.6667, 0.6667, 0.2683], ["H", 0.6667, 0.1667, 0.2683], ["H", 0.8333, 0.5, 0.2683], ["H", 0.0, 0.8333, 0.2683], ["H", 1.0, 0.3333, 0.2683], ["Zr", 0.1563, 0.9678, 0.9328], ["Zr", 0.2797, 0.1789, 0.7817], ["O", 0.638, 0.7046, 0.7168], ["O", 0.3757, 0.3751, 0.811], ["Be", 0.8349, 0.8356, 0.946], ["Zr", 0.469, 0.635, 0.686], ["O", 0.8112, 0.1457, 0.9604], ["O", 0.1993, 0.139, 0.7384], ["O", 0.8345, 0.3348, 0.9147], ["Zr", 0.0677, 0.8171, 0.7493], ["O", 0.3832, 0.874, 0.8472], ["Zr", 0.6375, 0.5818, 0.9281], ["O", 0.5045, 0.3743, 0.9086], ["O", 0.7624, 0.3956, 0.8048], ["O", 0.0975, 0.772, 0.9095], ["O", 0.7323, 0.1274, 0.791], ["O", 0.9999, 0.6507, 0.7184], ["O", 0.7951, 0.5471, 0.9067], ["Zr", 0.1186, 0.3844, 0.8687], ["O", 0.0014, 0.2552, 0.9007], ["Be", 0.783, 0.2834, 0.7889], ["O", 0.8989, 0.8381, 0.8482], ["O", 0.991, 0.962, 0.9572], ["O", 0.4962, 0.2754, 0.8522], ["O", 0.3739, 0.4639, 0.719], ["O", 0.8365, 0.318, 0.7178], ["O", 0.6861, 0.6331, 0.7873], ["O", 0.2522, 0.8683, 0.7259], ["O", 0.9616, 0.0059, 0.6659], ["Zr", 0.4146, 0.7093, 0.8755], ["O", 0.3888, 0.7377, 0.7128], ["O", 0.7982, 0.7797, 0.9118], ["O", 0.8205, 0.6639, 0.6693], ["O", 0.9275, 0.1065, 0.7603], ["Be", 0.9991, 0.1697, 0.6752], ["O", 0.444, 0.1739, 0.799], ["O", 0.804, 0.6874, 0.9605], ["O", 0.9531, 0.9043, 0.7301], ["O", 0.0279, 0.6829, 0.8439], ["Zr", 0.6131, 0.9572, 0.9347], ["O", 0.6284, 0.1011, 0.8463], ["O", 0.512, 0.6128, 0.8941], ["Zr", 0.5696, 0.5734, 0.7511], ["O", 0.8665, 0.1834, 0.6633], ["O", 0.3404, 0.6891, 0.9611], ["Zr", 0.4928, 0.2055, 0.9326], ["O", 0.6186, 0.5455, 0.8429], ["O", 0.3292, 0.0674, 0.9042], ["O", 0.4053, 0.6051, 0.7661], ["O", 0.287, 0.1293, 0.6659], ["Zr", 0.4531, 0.8766, 0.7461], ["Zr", 0.4314, 0.0732, 0.865], ["Be", 0.5411, 0.3359, 0.7314], ["O", 0.2075, 0.5706, 0.8946], ["O", 0.1428, 0.3159, 0.9601], ["Be", 0.0286, 0.0771, 0.7363], ["O", 0.0346, 0.5127, 0.9567], ["O", 0.583, 0.1453, 0.8999], ["O", 0.1867, 0.3652, 0.7669], ["O", 0.2258, 0.9939, 0.8444], ["Zr", 0.206, 0.8323, 0.8159], ["O", 0.2238, 0.2651, 0.8697], ["O", 0.1074, 0.1236, 0.8093], ["Zr", 0.9786, 0.3055, 0.9417], ["O", 0.9386, 0.137, 0.8502], ["O", 0.9403, 0.3537, 0.7806], ["Zr", 0.9278, 0.7377, 0.8865], ["O", 0.4501, 0.4641, 0.6652], ["O", 0.3042, 0.6307, 0.6632], ["O", 0.752, 0.0033, 0.7067], ["O", 0.3305, 0.5229, 0.851], ["O", 0.3963, 0.889, 0.7891], ["O", 0.3164, 0.1384, 0.9587], ["Zr", 0.5732, 0.9502, 0.8149], ["Zr", 0.7852, 0.1975, 0.8803], ["O", 0.6886, 0.8499, 0.9578], ["Zr", 0.1791, 0.6698, 0.6953], ["Be", 0.7672, 0.0028, 0.7727], ["Zr", 0.8259, 0.511, 0.6934], ["O", 0.5593, 0.779, 0.8378], ["O", 0.0492, 0.9651, 0.8953], ["Zr", 0.4416, 0.4177, 0.8691], ["O", 0.0452, 0.1935, 0.7105], ["O", 0.4899, 0.3627, 0.7621], ["Zr", 0.5697, 0.3764, 0.8102], ["O", 0.0105, 0.5385, 0.6675], ["O", 0.186, 0.8346, 0.9606], ["Zr", 0.2734, 0.2701, 0.6969], ["O", 0.9303, 0.3852, 0.8554], ["O", 0.5057, 0.5172, 0.9605], ["O", 0.6739, 0.3666, 0.9545], ["O", 0.2025, 0.6311, 0.8119], ["Zr", 0.2901, 0.5016, 0.8037], ["O", 0.1886, 0.9571, 0.7817], ["O", 0.7085, 0.3331, 0.6674], ["Zr", 0.8089, 0.8694, 0.6951], ["Zr", 0.7231, 0.7511, 0.825], ["Zr", 0.9592, 0.1783, 0.8059], ["Zr", 0.0004, 0.3204, 0.7393], ["Zr", 0.9866, 0.5178, 0.8187], ["O", 0.4256, 0.8264, 0.9107], ["Zr", 0.7083, 0.1503, 0.6918], ["O", 0.7833, 0.9453, 0.8056], ["O", 0.6182, 0.8921, 0.7641], ["O", 0.1569, 0.5058, 0.7253], ["Zr", 0.2051, 0.6838, 0.9334], ["O", 0.1522, 0.2899, 0.6637], ["O", 0.4375, 0.2291, 0.7097], ["Be", 0.7873, 0.4307, 0.9269], ["O", 0.6375, 0.7916, 0.6635], ["O", 0.0341, 0.6928, 0.7841], ["O", 0.7328, 0.0165, 0.9005], ["O", 0.2208, 0.8439, 0.6675], ["Be", 0.2804, 0.4917, 0.7431], ["O", 0.5192, 0.0483, 0.9587], ["O", 0.1011, 0.3726, 0.8223], ["O", 0.5192, 0.041, 0.6649], ["Zr", 0.3662, 0.0285, 0.6927], ["O", 0.5318, 0.0543, 0.7222], ["O", 0.673, 0.4766, 0.7237], ["Zr", 0.0807, 0.0606, 0.8563]]}, "definitions": "The barrier for holes is the channel's valence edge less the insulator's, and that for electrons is the insulator's conduction edge less the channel's. By our own rule, the glass's valence edge passes over one filled level for every 20 anions, which in oxides usually puts it 0.2 to 0.7 eV under the highest, and with nitrogen can put it further. Its conduction edge passes over up to as many empty levels that are spread over fewer than ten atoms.", "run_times": ["r²SCAN and HSE06 on the channel's crystal (4 atoms): 11 s on 16 vCPUs (Intel Xeon).", "melt, quench and vibrations of the glass with PET-MAD, 6 runs (98 atoms): 1,507 to 1,770 s each on 4 vCPUs (AMD EPYC).", "r²SCAN relaxation of the glass in the DFT code, 6 runs (98 atoms): 100 to 441 s each on 16 vCPUs (AMD EPYC, Intel Xeon).", "levels of the glass in the DFT code, once with HSE06 and twice with dielectric-dependent PBE0, 6 runs (98 atoms): 173 to 365 s each on 16 vCPUs (AMD EPYC, Intel Xeon).", "melt and quench of the insulator on the channel with PET-MAD, 10 runs (289 atoms): 825 to 2,373 s each on 16 vCPUs (AMD EPYC, Intel Xeon).", "r²SCAN relaxation of the stack in the DFT code, 10 runs (379 atoms): 349 to 1,138 s each on 16 vCPUs (AMD EPYC, Intel Xeon)."]}